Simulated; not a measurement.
{"formula": "HoMgIn", "space_group": "P-62m", "property": "Bader charges", "method": {"name": "r²SCAN, with Bader's analysis of the density", "program": "our DFT code", "known_error": "In our tests on ten compounds of lanthanides with 4f in the core, our DFT code's charge on the lanthanide was 0.03 to 0.08 e higher than VASP's, and no other element's differed by more."}, "notes": ["Sites are numbered by element in the order of the structure's list, and are given only where an element's atoms differ by 0.05 e or more.", "A Bader charge is not an oxidation state: in a salt it's usually smaller, and in an alloy it also counts how the atoms share the space.", "Our own script averages the atoms' charges, and gives any maximum of the density on a bond between two like atoms of a non-metal or metalloid to those atoms.", "Electrons between the atoms, as in an electride, count as an atom's unless the density has a maximum there.", "The remaining notes are on the crystal's structure and ground state.", "Ho is calculated as trivalent, with its 4f electrons held in the core, so their moment and levels are left out. Its PAW file is pslibrary's, regenerated with an added f projector that was set by agreement with VASP."], "caution": "The crystal's structure or ground state is in some doubt; see the notes after the results.", "structure": {"cell": {"a": 7.469, "c": 4.644}, "sites": [["Ho", "3f", 0.4349, 0, 0], ["Mg", "3g", 0.7585, 0, 0.5], ["In", "1a", 0, 0, 0], ["In", "2d", "1/3", "2/3", 0.5]], "relaxed_in": "r²SCAN", "starting_structure": "a calculated one from the Materials Project"}, "values": {"mean_charges_e": {"Ho": 1.38, "Mg": 1.37, "In": -2.75}, "charges_of_unlike_sites_e": {"In1": -3.02, "In2": -2.62}, "mean_basin_volumes_Å3": {"Ho": 20.4, "Mg": 8.3, "In": 46.1}}, "ground_state": {"method": "r²SCAN", "program": "our DFT code", "energy_above_hull_meV_per_atom": 0, "magnetic_order_without_4f_moments": "none"}, "notes_on_the_results": {"notes": ["The remaining notes are on the crystal's structure and ground state.", "Learned potentials relaxed some other structures of this formula and put them higher, and DFT didn't calculate them, so one may still be lower."]}, "run_times": {"this_property": ["Our DFT code, r²SCAN single point with Bader charges (9 atoms, 539 k-points): 38 s on 4 vCPUs (AMD EPYC)."]}}